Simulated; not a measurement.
{"step": "SiH2CH2CHCH2* → SiHCH2CHCH2* + H*", "face": "NiSi₂(111)", "about": "Part of a network of reactions for the thermal atomic layer deposition of NiSi2 on itself. The slab was cut from the crystal at rev-vdW-DF2's lattice (a = 5.437 Å), and is 10.9 Å thick, with its lowest 50% of atoms held and Si outermost. In rev-vdW-DF2 it had the lowest surface energy of 18 endings of 9 low-index faces that aren't polar, each in its smallest cell, at chemical potentials midway between those of the film's equilibria with its two neighbouring solids. In rev-vdW-DF2's tests of this slab with Cl, CO and an adatom, a finer k-mesh than the energies' moved an energy of adsorption by up to 0.02 eV (2.5%), a wider cell (where the site was the same) by 0.009 eV (1.1%), and more held layers by 0.01 eV (1.2%), where the percentages are of those energies' mean size.", "method": "Plane-wave PAW DFT in our DFT code. rev-vdW-DF2 made the structures and vibrations, from starts that learned potentials proposed, and r²SCAN+rVV10, optB88-vdW and RPBE are single points on those structures. optB88-vdW is close kin to rev-vdW-DF2, so their agreement shows little, and RPBE has no dispersion, so it binds large fragments too weakly. A star marks what is adsorbed. Each fragment is alone in its cell on a clean face, where a film that grows is crowded and rough. Energies are electronic, with no zero-point energy unless they say so. The slab is Ni36Si72, with its lowest 54 atoms held, in a cell of 1.15 nm² by 27.5 Å, with a dipole correction. Its k-mesh is 2×2 shifted for structures and 3×3 shifted for energies, which are extrapolated from a Gaussian smearing of 0.2 eV. Each energy had a search for lower electronic states. rev-vdW-DF2's also tested for a magnet, and the other methods have spin only where it found one. Wavenumbers are with the slab held still, so by the reduced mass the stretch of a bond to one of its atoms is too low, by up to about half where that atom is much the lighter. Reactants and products are each at their lowest found, and apart, from runs that aren't among those timed here. Atoms count as bonded within 1.22 times the sum of their covalent radii plus 0.1 Å, and hollows of different stacking aren't told apart.", "search": "The learned potential PET-MAD began 18 scans and 40 guesses with the bonds half made, and refined the lowest, which it also tried at 24 other places. Another learned potential climbed from 32 copies of the lowest tops. DFT tried 3 of the lowest paths, and a lower one may exist. Moves between sites and conformers are taken to be faster than the step. One calculator jumped between all these structures, which is the likely cause of any warning on its trajectory's energy.", "known_errors": ["Against 15 barriers of small molecules on Ru, Rh, Ir and NiAl, derived from measurements (three are those of functionals that match molecular beams, one of them RPBE), the mean absolute error was 0.41 eV (46% of the mean size) in rev-vdW-DF2, 0.50 (55%) in r²SCAN+rVV10, 0.35 (39%) in optB88-vdW and 0.16 (18%) in RPBE. On average rev-vdW-DF2 put the 7 from the gas 0.56 eV (77%) too low, the 5 splittings on the surface 0.29 eV (31%) too low and the 3 recombinations 0.28 eV (22%) too high. In rev-vdW-DF2, 29 differences between them of over 0.2 eV (0.87 on average) were 58% off, and 86% had the right sign. So rev-vdW-DF2 missed our pass mark (0.2 eV and 25%, with differences under 50% off and 85% right in sign). RPBE met it. Trends between faces are barely tested. No measured case had a halogen, a precursor or a large ligand, or was on Mo or a silicide.", "A random 162 steps were searched again on PET-MAD alone, about three times as hard and from another seed. In rev-vdW-DF2 its top was over 0.1 eV lower (about 14% of a typical barrier) in 24, and that much higher in 11. Only 10 of the lower ones were converged saddles that lead to the products, and those were at most 0.5 eV lower.", "As a test of the program alone, VASP made r²SCAN+rVV10 single points on the same structures for 1099 steps of smaller fragments without spin. Its barriers differed from our DFT code's by a mean 0.004 eV (0.6% of their mean size), and by at most 0.03."], "outcome": "The top is a saddle that was converged on DFT's forces, with a negative curvature along its mode. DFT relaxations from its two sides gave the structures before and after it. Those could stop at 0.05 eV/Å, so either may be a shelf and no true minimum. The saddle's mode hardly changes the reacting Si–H distance, so it's mainly another motion, such as a turn, a slide or an approach to the slab.", "top_above_the_reactants_eV": {"rev-vdW-DF2": 0.6, "r²SCAN+rVV10": 0.69, "optB88-vdW": 0.68, "RPBE": 0.66, "range": "0.09 eV, 14% of their mean size (0.09 eV without RPBE)"}, "reaction_energy_eV": {"rev-vdW-DF2": -0.21, "r²SCAN+rVV10": -0.31, "optB88-vdW": -0.12, "RPBE": -0.18, "range": "0.19 eV, 93% of their mean size (0.19 eV without RPBE)", "signs": "agree"}, "rates": {"about": "By transition-state theory, at kT/h over the highest in free energy of the top and the two sides, with no tunnelling, diffusion or count of equivalent paths. Where two fragments meet, a constant is per site, and is to be multiplied by both coverages. The adsorbate's atoms vibrate harmonically on a rigid slab, with imaginary modes and those under 50 cm⁻¹ raised to that, which understates the entropy of what is loosely bound.", "°C": [200, 300, 400], "forward": {"rev-vdW-DF2_zero_point_change_to_the_top_eV": -0.03, "rev-vdW-DF2_prefactor_over_the_top_at_300_°C_per_s": "3.1e+12", "log10_rate_constant_per_s": {"rev-vdW-DF2": [6.3, 7.4, 8.2], "r²SCAN+rVV10": [5.4, 6.7, 7.6], "optB88-vdW": [5.5, 6.7, 7.6], "RPBE": [5.7, 6.9, 7.8], "range": [0.9, 0.7, 0.6], "range_without_RPBE": [0.9, 0.7, 0.6]}}, "backward": {"rev-vdW-DF2_zero_point_change_to_the_top_eV": 0.01, "rev-vdW-DF2_prefactor_over_the_top_at_300_°C_per_s": "5.5e+12", "log10_rate_constant_per_s": {"rev-vdW-DF2": [4.1, 5.6, 6.7], "r²SCAN+rVV10": [2.0, 3.9, 5.2], "optB88-vdW": [4.1, 5.6, 6.7], "RPBE": [3.7, 5.3, 6.4], "range": [2.1, 1.7, 1.5], "range_without_RPBE": [2.1, 1.7, 1.5]}}}, "in_rev-vdW-DF2": {"apart": {"SiH2CH2CHCH2*": "C to 1 Si (×2); Si to 1 Si", "SiHCH2CHCH2*": "C to 1 Si (×2); Si to 1 Ni and 2 Si", "H*": "H to 1 Si"}, "along_the_path": {"before": {"eV_against_the_top_on_the_structures_mesh": -0.54, "parting_Si9–H11_Å": 1.5, "bonded": "C to 1 Si (×2); Si to 1 Si"}, "top": {"eV_against_the_top_on_the_structures_mesh": 0.0, "parting_Si9–H11_Å": 1.52, "bonded": "C to 1 Si (×2); Si to 1 Ni and 1 Si"}, "after": {"eV_against_the_top_on_the_structures_mesh": -0.45, "parting_Si9–H11_Å": 2.73, "bonded": "C to 1 Si (×2); Si to 1 Ni and 2 Si; H to 1 Si"}}, "at_the_top": {"bonds_to_the_slab_Å": {"C1–Si(s)": [1.97], "C4–Si(s)": [1.96], "Si9–Ni(s)": [2.53], "Si9–Si(s)": [2.55]}, "own_bonds_Å": {"C1–C4": 1.58, "C4–C6": 1.53, "C6–Si9": 1.9, "Si9–H10": 1.5, "Si9–H11": 1.52}, "bader_charge_e": -1.04, "bader_charges_e": {"C1": -0.6, "C4": -0.55, "C6": -0.65, "Si9": 1.96}, "work_function_eV": {"clean": 4.74, "with_it": 4.31}, "d_band_centre_of_the_bonded_atoms_when_clean_eV": -2.67, "largest_move_of_a_slab_atom_Å": 0.3, "wavenumbers_cm-1": "97i 111 164 186 203 287 341 395 483 548 572 637 656 715 791 856 893 972 1040 1073 1089 1153 1175 1246 1379 1393 1977 2118 2906 2913 2921 2957 2970", "structure_Å": "C1 0.00 0.00 1.81; H2 -0.67 0.71 2.32; H3 0.92 -0.04 2.41; C4 -0.65 -1.43 1.80; H5 0.10 -2.15 2.19; C6 -1.94 -1.52 2.64; H7 -1.77 -1.19 3.68; H8 -2.30 -2.56 2.67; Si9 -3.32 -0.45 1.89; H10 -4.68 -0.74 2.44; H11 -3.04 0.94 2.46; Si(s) 0.54 0.86 0.12; Si(s) -1.10 -2.15 0.04; Ni(s) -3.17 -1.09 -0.54; Si(s) -3.22 1.16 -0.08"}}, "run_times": ["a search for a fragment's poses with the learned potential PET-MAD (119 atoms): 333 s on 16 vCPUs (AMD EPYC).", "a search for a step's saddles with the learned potential PET-MAD (119 atoms): 1,048 s on 16 vCPUs (AMD EPYC).", "rev-vdW-DF2 search for a saddle and its ends in our DFT code, with the learned potential PET-MAD choosing the steps, 2 runs (119 atoms): 534 to 538 s each on 16 vCPUs (AMD EPYC).", "rev-vdW-DF2 relaxation of a slab in our DFT code (108 atoms): 33 s on 16 vCPUs (AMD EPYC).", "rev-vdW-DF2 single point on a slab in our DFT code, with a search for lower electronic states, 3 runs (108 to 119 atoms): 26 to 305 s each on 16 vCPUs (AMD EPYC).", "r²SCAN+rVV10 single point on a slab in our DFT code, with a search for lower electronic states, 2 runs (108 to 119 atoms): 128 to 156 s each on 16 vCPUs (AMD EPYC).", "optB88-vdW single point on a slab in our DFT code, with a search for lower electronic states, 2 runs (108 to 119 atoms): 47 to 65 s each on 16 vCPUs (AMD EPYC).", "RPBE single point on a slab in our DFT code, with a search for lower electronic states, 2 runs (108 to 119 atoms): 36 to 45 s each on 16 vCPUs (AMD EPYC).", "searches for saddles and their ends with a learned potential, and not DFT (119 atoms): 28 s on one shared H100.", "rev-vdW-DF2 force constants of an adsorbate by finite differences in our DFT code, 2 runs (119 atoms): 526 to 565 s each on 16 vCPUs (AMD EPYC)."]}